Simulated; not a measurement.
{"subject": "Diffusion of one Nb adatom on Fe(110)", "series": ["Adatoms on Fe(110), in which the adatom changes", "Nb adatoms on metals' bcc (110) faces, in which the substrate's metal changes"], "substrate": "The cell has Fe₆₄ and one adatom, in 9.91 × 9.91 Å at 109°, and is 21.6 Å high. It was cut from the bcc crystal (a = 2.861 Å in RPBE), with close-packed rows along x, and its lowest 32 atoms are held. In RPBE the slab's moments of over 0.3 μB are all parallel. The clean slab was relaxed in each semilocal method, also from one random shake, which found nothing lower by over 0.02 eV. No other reconstruction was tried, whatever the real face does.", "method": {"RPBE": "Plane-wave PAW in the DFT code, with a cutoff of 420 eV (the middle of a smooth one), 3 × 3 k-points centred on Γ, Gaussian smearing of 0.15 eV extrapolated to zero, and a dipole correction. Spin is collinear, with a free moment. Each site and saddle is converged to 0.03 eV/Å on DFT's own forces, and each saddle's DFT curvature along its path is negative or nearly zero, unless a doubt says otherwise. Forces had an SCF tolerance of 1e-6 eV an atom, which is looser than the default. Each energy had the default, and the program's search for lower electronic states. In a magnetic slab that search keeps the order of the slab's moments.", "r²SCAN+rVV10": "Converged in the same way at its own lattice constant (-0.2%), with a cutoff of 510 eV. Its points began at RPBE's, and it had no search of its own for other sites or paths.", "search": "The learned potential PET-OMat-S v1.0.0, corrected to this case's 10 RPBE points, proposed the structures. From 6 unlike places it found 1 site and traced 2 paths between sites, and 2 exchanges with one surface atom, of which DFT followed the lowest if it came within about 0.6 eV of the hops. Every energy here is DFT's, but which sites a saddle joins, and the stability of each point in other directions, rest on that corrected potential. An exchange that DFT didn't follow can still end far below the adatom's lowest site.", "left_out": "The energies have no zero-point or thermal part, and no spin–orbit coupling. The cell is neutral, and the surface has no defects but those named."}, "known_errors": ["Against 87 measured barriers on flat faces, mostly of metals, r²SCAN+rVV10's median error is 26% (0.08 eV), more often too high than too low, which misses our mark of 20%. Between cases that share an adatom or a substrate and differ by over 0.1 eV, it has the right order in 169 of 186 pairs, with a mean error of 47% of the mean difference. The measurements have errors too, and those of different laboratories sometimes differ severalfold. On the 67 that all three have, the median errors are 25% in r²SCAN+rVV10, 26% in PBEsol and 19% in RPBE.", "Against 26 measured adsorption energies of metal atoms, nearly all on metals, r²SCAN+rVV10's median error is 26% (0.53 eV; always guessing the measured median gives 15%), and it binds too strongly in 21. That misses our mark of 10%.", "A harder search from other starts, begun on another potential, was made for 24 random cases of this sort. It changed none of 31 barriers by over 0.03 eV, and 2 more had a value in only one of the searches. Rearranged structures are only met by chance, and it met one over 0.1 eV below the usual search's lowest in 1 of those cases. In one its lowest site was 1.6 eV (20%) higher.", "In 15 random cases on flat metals, two more layers with a finer k-mesh and more vacuum changed barriers by a mean of 0.01 eV (2% of their mean size) and at most 0.03 eV, and adsorption energies by a mean of 0.04 eV (1% or less of their mean size) and at most 0.14 eV. In 1 case the larger cell gave no barrier. In one more the two cells' lowest sites were unlike structures, 2.8 eV apart.", "In 11 random cases on flat metals, a wider cell changed barriers by a mean of 0.01 eV (3% of their mean size) and at most 0.07 eV, and adsorption energies by a mean of 0.04 eV (1% of their mean size) and at most 0.11 eV. In one more the two cells' lowest sites were unlike structures, 1.1 eV apart."], "meanings": "An adsorption energy is from the clean slab and the free atom, and is negative where the atom binds. A barrier for hopping is the highest saddle on the lowest route that was found from the adatom's lowest site to a copy of it, less that site's energy. A structure counts as rearranged, and not as a site, if an atom of the slab has left its place, or if the adatom lies over 2 Å below where it would touch the slab from above (by covalent radii).", "energies_eV": {"barrier for hopping, in the easiest direction": {"RPBE": 0.172, "r²SCAN+rVV10": 0.199}, "adsorption energy": {"RPBE": -6.032, "r²SCAN+rVV10": -6.243}}, "rates_per_second": {"about": "At 25, 100, 250 and 400 °C, for crossing one copy of that saddle from the site that its barrier counts from, by transition-state theory with no tunnelling or recrossing. Every method takes RPBE's prefactors, which treat the adatom alone, on a held slab, as a quantum harmonic oscillator. The prefactors haven't been checked against measurements, and an error of 0.1 eV in a barrier changes a rate 49-fold at 25 °C and 5.6-fold at 400 °C.", "hopping, in the easiest direction": {"prefactor": "1.0e12, 1.1e12, 1.1e12, 1.1e12 (from vibrations of 1.0, 2.8 and 6.1 THz at the site, and 2.7 and 6.3 THz across the saddle)", "RPBE": "1.3e9, 5.0e9, 2.3e10, 5.4e10", "r²SCAN+rVV10": "4.5e8, 2.2e9, 1.3e10, 3.4e10"}}, "routes_in_RPBE": {"barrier for hopping, in the easiest direction": "Routes of this height span the whole plane. On the corrected potential one of them has 1 move, of 2.5 Å, and advances by (-0.8, 2.3) Å."}, "sites_and_saddles_in_RPBE": {"lowest site": {"place": "a long bridge (the lattice's own site)", "nearest_neighbours_A": "2 Fe at 2.29, 1 Fe at 2.61, 1 Fe at 2.62", "height_over_the_clean_slab's_outermost_atom_A": 1.69, "most_displaced_atom_of_the_slab": "Fe, by 0.09 Å", "adatom's_Bader_charge_e": 0.51, "adatom's_Hirshfeld_moment_muB_along_the_top_layer's": -1.42, "change_in_the_work_function_eV": -0.66, "atoms_around_the_adatom_A": "Nb 0.00 0.00 0.00; Fe 0.83 1.19 -1.77; Fe -0.85 -1.19 -1.77; Fe 1.64 -1.16 -1.66; Fe -1.65 1.17 -1.66; Fe -0.01 0.00 -3.75; Fe 3.27 1.14 -1.65; Fe 0.02 -3.46 -1.65; Fe -0.03 3.47 -1.65; Fe -3.28 -1.13 -1.65"}, "saddle of the hop": {"energy_over_the_lowest_site_eV": 0.172, "place": "a short bridge", "nearest_neighbours_A": "1 Fe at 2.22, 1 Fe at 2.23", "height_over_the_clean_slab's_outermost_atom_A": 1.69, "most_displaced_atom_of_the_slab": "Fe, by 0.13 Å", "adatom's_Bader_charge_e": 0.52, "adatom's_Hirshfeld_moment_muB_along_the_top_layer's": -1.32, "change_in_the_work_function_eV": -0.62, "adatom's_rough_share_of_the_motion_along_the_path": 0.96, "atoms_around_the_adatom_A": "Nb 0.00 0.00 0.00; Fe -1.30 0.02 -1.80; Fe 1.31 -0.02 -1.80; Fe 0.40 2.27 -1.64; Fe -0.40 -2.27 -1.64; Fe -2.07 2.32 -1.65; Fe 2.07 -2.32 -1.64; Fe -0.40 1.18 -3.75; Fe 0.41 -1.18 -3.75; Fe -2.87 -2.31 -1.67; Fe 2.87 2.30 -1.67; Fe -3.71 0.03 -1.65; Fe 3.72 -0.03 -1.65"}}, "clean_surface": {"work_function_eV": {"RPBE": 4.62, "r²SCAN+rVV10": 4.99}, "top_layer's_d_band_centre_from_the_Fermi_level_eV": {"RPBE": {"Fe": -0.7}}, "largest_Hirshfeld_moment_of_an_atom_muB": {"RPBE": 2.73, "r²SCAN+rVV10": 2.88}}, "free_atom": {"moment_muB": {"RPBE": 5.0, "r²SCAN+rVV10": 5.0}}, "run_times": ["r²SCAN+rVV10 relaxation of a bulk metal in the DFT code (1 atoms): 10 s on 8 vCPUs (AMD EPYC).", "r²SCAN+rVV10 relaxation of a clean slab (64 atoms): 313 s on 16 vCPUs (AMD EPYC).", "RPBE relaxation of a bulk metal in the DFT code (1 atoms): 7 s on 8 vCPUs (AMD EPYC).", "RPBE relaxation of a clean slab, 2 runs (64 atoms): 170 to 349 s each on 16 vCPUs (Intel Xeon).", "search for sites and paths on the learned potential PET-OMat-S v1.0.0 (65 atoms): 127 s on 8 vCPUs (AMD EPYC).", "RPBE single points that steer the search in the DFT code, 3 runs (65 atoms): 16 to 48 s each on one H100.", "search for sites and paths on the learned potential PET-OMat-S v1.0.0, corrected to the DFT points so far, 2 runs (65 atoms): 124 to 286 s each on 8 vCPUs (Intel Xeon).", "RPBE points that settle a minimum, and its search for lower states, in the DFT code (65 atoms): 35 s on one H100.", "RPBE points that settle a saddle, and its search for lower states, in the DFT code (65 atoms): 36 s on one H100.", "RPBE single point of a clean slab, with the search for lower states, in the DFT code (64 atoms): 142 s on 16 vCPUs (AMD EPYC).", "RPBE states of a free atom in the DFT code (1 atoms): 17 s on 8 vCPUs (AMD EPYC).", "RPBE single points for the adatom's vibrations in the DFT code, 2 runs (65 atoms): 26 to 36 s each on one H100.", "r²SCAN+rVV10 single point of a clean slab, with the search for lower states, in the DFT code (64 atoms): 958 s on 16 vCPUs (Intel Xeon).", "r²SCAN+rVV10 states of a free atom in the DFT code (1 atoms): 89 s on 8 vCPUs (AMD EPYC).", "r²SCAN+rVV10 points that settle a minimum, and its search for lower states, in the DFT code (65 atoms): 68 s on one H100.", "r²SCAN+rVV10 points that settle a saddle, and its search for lower states, in the DFT code (65 atoms): 52 s on one H100."]}